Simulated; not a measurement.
{"formula": "La3Co2Ga4", "space_group": "C2/m", "property": "relaxed structure and formation energy", "method": {"name": "r²SCAN", "program": "dft", "known_error": "On magnetic metals in our tests, it missed measured formation enthalpies by 0.08 eV per atom and volumes by 2% on average. Its competing phases and elements may have used any of our builds. Put on one zero, their energies agreed within 0.13 meV per atom in nine of ten, but about one magnetic run in fifty ended in another state."}, "notes": ["A learned potential took the relaxation's first steps, and DFT finished it. No distortion of lower symmetry was looked for, except any that an order of spins or orbitals brings, so the crystal may be unstable against one.", "The hull is built from a list of measured and predicted phases of these elements, in the same method. Most of those were relaxed by a learned potential and then loosely by DFT, which in a few left the potential's cell as it was.", "In our tests the cohesive energies of 22 transition metals missed by 0.4 eV per atom on average, and a compound carries its elements' errors in proportion.", "The states at the Fermi level are averaged over about 0.1 eV.", "A label such as La1 counts that element's sites, in the structure's order.", "The formation energy is relative to double hcp La, ferromagnetic fcc Co (lower in r²SCAN than its usual form) and α-Ga.", "Our list of phases has no other structure of this formula, so none was compared.", "r²SCAN puts the magnetic metals Cr, Fe and Co too low in energy beside many of their compounds, so one that has been made can seem unstable, most of all where that element is among its competing phases. In our tests, the formation energies of CoSb, Co₂P, Zr₂Co, HfCo₂, FeGe, FeSi and Cr₃Si lay about 0.1 to 0.2 eV per atom above measured ones, but those of Pt's alloys with Cr or Fe (CrPt₃, FePt, FePt₃ and Fe₃Pt) lay about as far below.", "r²SCAN can give a metal moments that are too large, or that the real one lacks, and can choose the wrong order."], "caution": "Some of these results are doubtful; see the notes after them.", "structure": {"cell": {"a": 10.494, "b": 4.52, "c": 8.365, "beta": 99.58}, "sites": [["La", "2a", 0, 0, 0], ["La", "4i", 0.3883, 0, 0.3024], ["Co", "4i", 0.3077, 0, 0.6294], ["Ga", "4i", 0.1108, 0, 0.4167], ["Ga", "4i", 0.2831, 0, 0.912]], "relaxed_in": "r²SCAN", "before_relaxation": {"source": "a calculated one from the Alexandria database", "space_group": "C2/m", "cell": {"a": 10.571, "b": 4.522, "c": 8.166, "beta": 99.46}, "sites": [["La", "2a", 0, 0, 0], ["La", "4i", 0.3885, 0, 0.3035], ["Co", "4i", 0.3069, 0, 0.6147], ["Ga", "4i", 0.1107, 0, 0.4097], ["Ga", "4i", 0.2855, 0, 0.9059]]}}, "values": {"formation_energy_eV_per_atom": -0.483, "energy_above_hull_meV_per_atom": 97, "cohesive_energy_eV_per_atom": 4.11, "band_gap_eV": 0.0, "states_at_fermi_level_per_eV_per_atom": 0.61, "unenhanced_sommerfeld_coefficient_mJ_per_K2_per_mol_of_atoms": 1.45, "density_g_per_cm3": 6.91, "volume_Å3_per_atom": 21.74, "magnetic_order": "antiferromagnetic", "kind_of_order_is_decided_in_this_method": true, "net_moment_μB_per_formula_unit": 0.0, "dimensions_of_bonding": 3, "is_polar": false, "nearest_neighbours_Å": {"Co–Ga": 2.42, "La–Co": 2.99, "La–Ga": 3.18}, "neighbours": {"La1": "8 Ga (2 at 3.18, 4 at 3.20 and 2 at 3.49 Å) and 4 La at 3.72 Å", "La2": "4 Co (1 at 2.99, 1 at 3.15 and 2 at 3.17 Å), 8 Ga at 3.21 to 3.28 Å and 3 La at 3.72 Å", "Co": "4 Ga (1 at 2.42, 2 at 2.47 and 1 at 2.49 Å) and 4 La (1 at 2.99, 1 at 3.15 and 2 at 3.17 Å)", "Ga1": "3 Co (2 at 2.47 and 1 at 2.49 Å), 1 Ga at 2.90 Å and 6 La at 3.21 to 3.49 Å", "Ga2": "1 Co at 2.42 Å, 2 Ga at 2.85 Å and 6 La at 3.18 to 3.27 Å"}, "shortest_distances_of_other_pairs_Å": {"Co–Co": 3.22}, "lowest_mixture_of_other_formulas": [{"formula": "La2Ga3", "space_group": "Cmcm", "share_of_atoms": 0.556, "formation_energy_eV_per_atom": -0.768, "structure_is_from": "Alexandria"}, {"formula": "LaGa", "space_group": "Cmcm", "share_of_atoms": 0.222, "formation_energy_eV_per_atom": -0.69, "structure_is_from": "the Materials Project"}, {"formula": "Co", "share_of_atoms": 0.222}], "energy_above_that_mixture_meV_per_atom": 97}, "notes_on_the_results": {"notes": ["In its magnetic order, a distortion shifts atoms by up to 0.04 Å, which is averaged out in the structure that is given."]}, "run_times": {"relaxation_and_ground_state": ["The learned potential PET-OMat, first guess at the structure, which DFT may not use (9 atoms): 10 s on 4 vCPUs (AMD EPYC).", "r²SCAN single point, 2 runs (9 atoms): 16 s (50 k-points, spin-polarised) and 19 s (240 k-points, light settings) on 4 vCPUs (AMD EPYC).", "r²SCAN single point, 18 runs (spin-polarised): from 13 s (9 atoms, 240 k-points, light settings) to 56 s (18 atoms, 240 k-points) on 16 vCPUs, summing to 7.0 min.", "r²SCAN relaxation, 2 runs (spin-polarised): 32 s (9 atoms, 200 k-points, 7 steps) and 69 s (18 atoms, 112 k-points, 6 steps) on 16 vCPUs (AMD EPYC).", "r²SCAN single point with band energies (18 atoms, 240 k-points, bands at 292 k-points, spin-polarised): 2.6 min on 16 vCPUs (AMD EPYC).", "Together these used 3.1 vCPU-hours."]}}